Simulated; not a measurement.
{"formula": "Ag2CuMnCl6", "space_group": "R3", "property": "relaxed structure and formation energy", "method": {"name": "r²SCAN+U+rVV10 (U = 1.7 eV on Mn)", "program": "dft", "known_error": "On oxides and halides with a U in our tests, it missed measured formation enthalpies by 0.03 eV per atom and volumes by 2% on average. Its competing phases and elements may have used any of our builds. Put on one zero, their energies agreed within 0.13 meV per atom in nine of ten, but about one magnetic run in fifty ended in another state."}, "notes": ["A learned potential took the relaxation's first steps, and DFT finished it. No distortion of lower symmetry was looked for, except any that an order of spins or orbitals brings, so the crystal may be unstable against one.", "The hull is built from a list of measured and predicted phases of these elements, in the same method. Most of those were relaxed by a learned potential and then loosely by DFT, which in a few left the potential's cell as it was.", "The energies of the metals with a U, and of O₂, F₂ and Cl₂, each have a shift that is fitted to measured formation enthalpies.", "The states at the Fermi level are averaged over about 0.1 eV.", "A label such as Ag1 counts that element's sites, in the structure's order.", "The formation energy is relative to fcc Ag, fcc Cu, Mn's fitted energy and Cl₂'s fitted energy.", "Our list of phases has no other structure of this formula, so none was compared.", "r²SCAN binds monovalent Cu in halides too weakly against divalent Cu and the metal, by 0.3 to 0.5 eV for each Cu atom in our tests against measurement. So it makes the real CuCl, CuBr and CuI unstable, and halides with less Cu too stable.", "r²SCAN+U+rVV10 can choose the wrong magnetic order, or give one to a crystal that really has none."], "caution": "Some of these results are doubtful; see the notes after them.", "values": {"formation_energy_eV_per_atom": -0.884, "energy_above_hull_meV_per_atom": 72, "band_gap_eV": 0.0, "states_at_fermi_level_per_eV_per_atom": 0.53, "unenhanced_sommerfeld_coefficient_mJ_per_K2_per_mol_of_atoms": 1.25, "density_g_per_cm3": 4.16, "volume_Å3_per_atom": 21.84, "magnetic_order": "ferrimagnetic", "kind_of_order_is_decided_in_this_method": true, "net_moment_μB_per_formula_unit": 4.0, "dimensions_of_bonding": 2, "is_polar": true, "nearest_neighbours_Å": {"Cu–Cl": 2.21, "Mn–Cl": 2.45, "Ag–Cl": 2.49}, "neighbours": {"Ag1": "3 Cl at 2.49 Å and 1 Cu at 3.02 Å [AgCl₃ trigonal plane]", "Ag2": "6 Cl at 2.67 Å [AgCl₆ octahedron, angles 81 to 100°]", "Cu": "3 Cl at 2.21 Å and 1 Ag at 3.02 Å [CuCl₃ trigonal plane]", "Mn": "6 Cl (3 at 2.45 and 3 at 2.58 Å) [MnCl₆ octahedron, angles 87 to 93°]", "Cl1": "1 Cu at 2.21 Å, 1 Mn at 2.58 Å and 1 Ag at 2.67 Å", "Cl2": "1 Mn at 2.45 Å and 2 Ag at 2.49 and 2.67 Å"}, "shortest_distances_of_other_pairs_Å": {"Ag–Mn": 3.83}, "lowest_mixture_of_other_formulas": [{"formula": "AgCl", "space_group": "Fm-3m", "share_of_atoms": 0.4, "formation_energy_eV_per_atom": -0.617, "structure_is_from": "the Materials Project"}, {"formula": "CuCl2", "space_group": "C2/m", "share_of_atoms": 0.3, "formation_energy_eV_per_atom": -0.73, "structure_is_from": "the Materials Project"}, {"formula": "MnCl2", "space_group": "R-3m", "share_of_atoms": 0.3, "formation_energy_eV_per_atom": -1.635, "structure_is_from": "the Materials Project"}], "energy_above_that_mixture_meV_per_atom": 72}, "structure": {"cell": {"a": 6.611, "c": 17.307}, "sites": [["Ag", "3a", 0, 0, 0], ["Ag", "3a", 0, 0, 0.4385], ["Cu", "3a", 0, 0, 0.1747], ["Mn", "3a", 0, 0, 0.7535], ["Cl", "9b", 0.0151, 0.6501, 0.5106], ["Cl", "9b", 0.0437, 0.3371, 0.3432]], "relaxed_in": "r²SCAN+U+rVV10 (U = 1.7 eV on Mn)", "before_relaxation": {"source": "a calculated one from the Alexandria database", "space_group": "R3", "cell": {"a": 6.686, "c": 18.799}, "sites": [["Ag", "3a", 0, 0, 0], ["Ag", "3a", 0, 0, 0.427], ["Cu", "3a", 0, 0, 0.1546], ["Mn", "3a", 0, 0, 0.7465], ["Cl", "9b", 0.0225, 0.6395, 0.4934], ["Cl", "9b", 0.0548, 0.3574, 0.34]]}}, "notes_on_the_results": {"notes": ["Through its 3 Cl, Ag1 shares corners with 3 Ag (Ag–Cl–Ag 110°) and 3 Mn. Through its 6 Cl, Ag2 shares edges with 3 Mn, and corners with 3 Ag (Ag–Cl–Ag 110°) and 3 Cu. Through its 3 Cl, Cu shares corners with 3 Ag and 3 Mn. Through its 6 Cl, Mn shares edges with 3 Ag, and corners with 3 Ag and 3 Cu.", "The strongest bonds, judged by their lengths, form layers, and the shortest contact between those is Ag–Cl at 3.39 Å.", "The Mn ions lie on a symmetry axis and, by a rough count from the net moment, may have their d level partly filled. Uniform strains that split it led to no clearly lower state, but no run started from a Jahn–Teller distortion that alternates from ion to ion. So r²SCAN+U+rVV10 could have missed a gap that needs such a distortion, or an order of the orbitals or charges.", "Occupations of the d shells' natural orbitals, out of 1 for each spin, with U = 1.7 eV on Mn: Mn, majority 1.00 × 3, 0.97 × 2 and minority 0.11 × 2, 0.03 × 3.", "The electrons with a U may settle in several states, and this is the lowest that a search found in this cell.", "The crystal comes out as a metal with its U, which suits insulators: a U favours moments, and an order of charges or orbitals that would open a gap can be missed."]}, "run_times": {"relaxation_and_ground_state": ["The learned potential PET-OMat, first guess at the structure, which DFT may not use (10 atoms): 8 s on 4 vCPUs (AMD EPYC).", "r²SCAN+U+rVV10 single point, 3 runs (10 atoms, spin-polarised): from 18 s to 36 s (both of those: 50 k-points) on 4 vCPUs (Intel Xeon), summing to 75 s.", "r²SCAN+U+rVV10 single point, 23 runs (spin-polarised, light settings): from 8 s (10 atoms, 5×5×5 k-mesh) to 51 s (20 atoms, 64 k-points) on 16 vCPUs, summing to 5.7 min.", "r²SCAN+U+rVV10 search for the lowest filling of the orbitals, 2 runs (10 atoms, 16 k-points, spin-polarised, light settings): 25 to 26 s each on 4 vCPUs (Intel Xeon).", "r²SCAN+U+rVV10 relaxation, 5 runs (spin-polarised): from 37 s (10 atoms, 6×6×6 k-mesh, 4 steps) to 78 s (10 atoms, 196 k-points, 9 steps) on 16 vCPUs (Intel Xeon), summing to 4.7 min.", "r²SCAN+U+rVV10 single point, 2 runs (10 atoms, 3×3×3 k-mesh, spin-polarised, light settings): 40 to 50 s each on 4 vCPUs (Intel Xeon).", "r²SCAN+U+rVV10 single point with band energies, 2 runs (10 atoms, 8×8×8 k-mesh, spin-polarised): 27 s (bands at 10 k-points) and 58 s (bands at 172 k-points) on 16 vCPUs (Intel Xeon).", "Together these used 3.4 vCPU-hours."]}}